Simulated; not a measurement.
{"formula": "Zr2InBi2", "space_group": "P4/mbm", "property": "relaxed structure and formation energy", "method": {"name": "r²SCAN+rVV10", "program": "our DFT code"}, "notes": ["A learned potential took the relaxation's first steps, and DFT finished it. No distortion of lower symmetry was looked for, except any that an order of spins or orbitals brings, so the crystal may be unstable against one.", "The values with spin–orbit coupling rest on a further run, with no atom moved. All the others leave it out. In our tests on six compounds, our DFT code and VASP differed by 0.01 eV per atom on average in the coupling's effect on the formation energy.", "The hull is built from a list of measured and predicted phases of these elements, in the same method. Most of those were relaxed by a learned potential and then loosely by DFT, which in a few left the potential's cell as it was.", "In our tests the cohesive energies of 22 transition metals missed by 0.4 eV per atom on average, and a compound carries its elements' errors in proportion.", "Without spin–orbit coupling, which lowers free atoms of Tl, Pb, Bi and Po, the cohesive energy is too high.", "The states at the Fermi level are averaged over about 0.1 eV.", "Our list of phases has no other structure of this formula, so none was compared."], "values": {"formation_energy_eV_per_atom": -0.342, "energy_above_hull_meV_per_atom": 105, "cohesive_energy_eV_per_atom": 4.28, "band_gap_eV": 0.0, "states_at_fermi_level_per_eV_per_atom": 0.55, "unenhanced_sommerfeld_coefficient_mJ_per_K2_per_mol_of_atoms": 1.29, "density_g_per_cm3": 9.45, "volume_Å3_per_atom": 25.13, "magnetic_order": "none", "formation_energy_with_spin_orbit_eV_per_atom": -0.322, "band_gap_with_spin_orbit_eV": 0.0, "states_at_fermi_level_with_spin_orbit_per_eV_per_atom": 0.59, "dimensions_of_bonding": 3, "is_polar": false, "nearest_neighbours_Å": {"Zr–Bi": 3.01, "Zr–In": 3.04}, "neighbours": {"Zr": "6 Bi (2 at 3.01 and 4 at 3.10 Å), 2 In at 3.04 Å and 1 Zr at 3.28 Å", "In": "4 Zr at 3.04 Å and 8 Bi at 3.61 Å", "Bi": "6 Zr (2 at 3.01 and 4 at 3.10 Å), 1 Bi at 3.45 Å and 4 In at 3.61 Å"}, "shortest_distances_of_other_pairs_Å": {"In–In": 3.99}, "lowest_mixture_of_other_formulas": [{"formula": "ZrBi", "space_group": "Cmcm", "share_of_atoms": 0.4, "formation_energy_eV_per_atom": -0.51, "structure_is_from": "the Materials Project"}, {"formula": "ZrBi2", "space_group": "Pnnm", "share_of_atoms": 0.3, "formation_energy_eV_per_atom": -0.387, "structure_is_from": "the Materials Project"}, {"formula": "ZrIn2", "space_group": "I4_1/amd", "share_of_atoms": 0.3, "formation_energy_eV_per_atom": -0.422, "structure_is_from": "the Materials Project"}], "energy_above_that_mixture_meV_per_atom": 105}, "structure": {"cell": {"a": 7.94, "c": 3.985}, "sites": [["Zr", "4g", 0.1459, 0.6459, 0], ["In", "2a", 0, 0, 0], ["Bi", "4h", 0.3466, 0.8466, 0.5]], "relaxed_in": "r²SCAN+rVV10", "before_relaxation": {"source": "a calculated one from the Alexandria database", "space_group": "P4/mbm", "cell": {"a": 8.025, "c": 4.01}, "sites": [["Zr", "4g", 0.1456, 0.6456, 0], ["In", "2a", 0, 0, 0], ["Bi", "4h", 0.3469, 0.8469, 0.5]]}}, "notes_on_the_results": {"notes": ["The formation energy is relative to ω-Zr (lower in r²SCAN+rVV10 than its usual form), fcc In and rhombohedral Bi.", "No lower state came from starting with parallel or opposed spins."], "on_the_method": {"known_error": "On compounds with a large volume per atom in our tests, it missed measured formation enthalpies by 0.06 eV per atom and volumes by 1.7% on average. Its competing phases and elements may have used any of our builds. Put on one zero, their energies agreed within 0.13 meV per atom in nine of ten, but about one magnetic run in fifty ended in another state."}}, "run_times": {"relaxation_and_ground_state": ["The learned potential PET-MAD, first guess at the structure, which DFT may not use (10 atoms): 17 s on 4 vCPUs (Intel Xeon).", "Our DFT code, r²SCAN+rVV10 single point, 7 runs (10 atoms): from 7 s (192 k-points, light settings) to 31 s (32 k-points, spin-polarised) on 4 vCPUs, summing to 1.9 min.", "Our DFT code, r²SCAN+rVV10 single point, 5 runs (spin-polarised, light settings): from 7 s (20 atoms, 96 k-points) to 18 s (10 atoms, 160 k-points) on 16 vCPUs, summing to 63 s.", "Our DFT code, r²SCAN+rVV10 relaxation (10 atoms, 160 k-points, 4 steps): 19 s on 16 vCPUs (Intel Xeon).", "Our DFT code, r²SCAN+rVV10 single point with band energies (10 atoms, 180 k-points, bands at 109 k-points): 13 s on 16 vCPUs (Intel Xeon).", "Our DFT code, r²SCAN+rVV10 single point with density of states (10 atoms, 108 k-points, 864-point k-mesh for the density of states): 14 s on 16 vCPUs (Intel Xeon).", "Our DFT code, r²SCAN+rVV10+SOC single point with density of states (10 atoms, 108 k-points, 864-point k-mesh for the density of states): 28 s on 16 vCPUs (Intel Xeon).", "Together these used 45 vCPU-minutes."]}}